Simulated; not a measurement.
{"formula": "Gd3CoAlS7", "space_group": "P6_3", "property": "magnetic ordering temperature, exchange couplings and magnons", "method": {"name": "r²SCAN fit to collinear orders' energies, with a classical Monte Carlo", "program": "The DFT code and UppASD 6.0.2", "known_error": "On insulators in our tests, it came within a quarter of the measured ordering temperature for 8 of 17, and was mostly too high."}, "notes": ["These values belong to the calculated collinear order, which may well not be the real one, and another order would have others.", "The couplings are from the energies of collinear orders, with the relaxed crystal held. 29 runs were made, in cells of up to 48 atoms. The k-meshes have 24 to 45 points. The order's distortion, which is averaged out of the structure, is left out of these runs too. It lowers the calculated order, so the model can understate that order's stability and its ordering temperature.", "The Curie–Weiss temperature is much rougher than an ordering temperature, and can have the wrong sign where couplings compete.", "The remaining notes are on the crystal's structure and ground state.", "r²SCAN can choose the wrong magnetic order, or give one to a crystal that really has none."], "caution": "Some of these results are doubtful; see the notes after them.", "values": {"curie_temperature_K": null}, "structure": {"cell": {"a": 9.683, "c": 6.156}, "sites": [["Gd", "6c", 0.154, 0.377, 0], ["Co", "2a", 0, 0, 0.3243], ["Al", "2b", "1/3", "2/3", 0.4249], ["S", "2b", "1/3", "2/3", 0.7867], ["S", "6c", 0.0919, 0.5698, 0.2732], ["S", "6c", 0.0998, 0.2334, 0.5886]], "relaxed_in": "r²SCAN", "starting_structure": "a calculated one from the Open Quantum Materials Database"}, "ground_state": {"method": "r²SCAN", "program": "dft", "energy_above_hull_meV_per_atom": 21, "magnetic_order": "ferrimagnetic", "kind_of_order_is_decided_in_this_method": false}, "notes_on_the_results": {"notes": ["The fit is too poor for any of the figures below to be given as a value. Such a misfit comes from couplings of more than two spins, from orbitals that are filled differently in different orders, or from longer couplings than could be fitted.", "They are fitted to E = −Σ J e·e over pairs of unit vectors, so a positive J favours parallel spins. There are 7 couplings, out to 5.2 Å, which take in those of longer bonds. Of the couplings, 3 are too small to tell from none, and taken as none. The fit misses the energies by 1.9 meV per spin, where those energies span 14 meV per spin. The spins are Gd 7.0 and Co 3.0 μB, by the orders' net moments.", "The chief couplings in meV, each with the first atom's number of such neighbours and how their spins lie: Co–Co +6.38 (2 at 3.08 Å, parallel); Gd–Co −2.66 (1 at 3.36 Å, 33% opposed), −3.47 (1 at 3.75 Å, 33% opposed), +4.96 (1 at 5.24 Å, 33% opposed).", "All of one atom's couplings add up to: Gd −0.39, Co +11.6 meV. In such a sum each counts as positive where it favours this order. In the model, parallel spins lie 0.59 meV per spin above this order, with the structure held.", "Cooled in UppASD, the model ends in a spiral or canted state, 5.4 meV per spin below this order. That gain is 80.7% of the cooled state's energy. In that state the Gd–Co pairs at 3.75 Å that are parallel in this order have a mean cosine of −1.00, and the Gd–Co pairs at 5.24 Å that are opposed in this order have a mean cosine of +0.84.", "In a classical Monte Carlo (UppASD) it is disordered even at a twenty-fifth of the 64 K of mean field, so no ordering temperature or magnons are given. Its couplings of over a twentieth of the strongest join the spins only into chains. The Curie–Weiss temperature is −0.83 K for these classical spins. In a ferrimagnet the Curie–Weiss temperature describes only the susceptibility far above the transition, and says little about the transition itself.", "With the same couplings, quantum spins that all had one S would have mean-field and Curie–Weiss temperatures (S + 1)/S times as large as these classical ones. But the model's moments differ in size, and if the real spins do too, no such factor holds.", "The remaining notes are on the crystal's structure and ground state.", "The magnetic order is undecided, since the lowest states are too close to rank with confidence.", "In its magnetic order, a distortion shifts atoms by up to 0.02 Å, which is averaged out in the structure that is given.", "Without a U, the gap in r²SCAN of a compound with moments on an open d shell can be several times too narrow."]}, "run_times": {"this_property": ["r²SCAN single point, 29 runs (spin-polarised): from 24 s (24 atoms, 45 k-points) to 3.8 min (48 atoms, 24 k-points) on 16 vCPUs (AMD EPYC), summing to 34 min.", "UppASD, classical Heisenberg Monte Carlo temperature scan with the model's ground state (8 spins and 20 couplings per cell, supercells of some thousands of spins): 2.0 min on 16 vCPUs (AMD EPYC).", "Together these used 9.6 vCPU-hours."]}}